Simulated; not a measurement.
{"formula": "YZn11Ge", "space_group": "C2/m", "property": "plasma frequency and Fermi velocity", "method": {"name": "r²SCAN", "program": "The DFT code and BoltzTraP2 26.3.1", "known_error": "In our tests on 28 metals, its plasma frequencies missed the measured ones by 13% in the median and were mostly too high, most of all in the magnets Fe and FeSn, at 1.7 and 2.6 times the measured."}, "notes": ["BoltzTraP2 interpolated the bands from 6314 irreducible k-points. The sums over the Fermi surface are at 300 K, without spin–orbit coupling. The plasma frequency is Drude's, unscreened. All electrons are taken to have one mean free path λ, which isn't calculated. Correlations that make electrons heavier are left out."], "values": {"plasma_frequency_eV": 5.4, "rms_fermi_velocity_1e5_m_per_s": 8.39, "resistivity_times_mean_free_path_1e-16_ohm_m2": 15.3, "lowest_plasma_frequency_eV": 4.76, "highest_plasma_frequency_eV": 6.31, "resistivity_times_mean_free_path_along_best_axis_1e-16_ohm_m2": 11.9, "resistivity_times_mean_free_path_along_worst_axis_1e-16_ohm_m2": 18.1}, "structure": {"cell": {"a": 5.295, "b": 12.409, "c": 6.684, "beta": 112.96}, "sites": [["Y", "2a", 0, 0, 0], ["Zn", "2d", 0, 0.5, 0.5], ["Zn", "4e", 0.25, 0.25, 0], ["Zn", "8j", 0.0992, 0.39, 0.2148], ["Zn", "8j", 0.1988, 0.1805, 0.3537], ["Ge", "2c", 0, 0, 0.5]], "relaxed_in": "r²SCAN", "starting_structure": "a calculated one from the Alexandria database"}, "ground_state": {"method": "r²SCAN", "program": "dft", "energy_above_hull_meV_per_atom": 75, "magnetic_order": "none"}, "notes_on_the_results": {"notes": ["The plasma frequency is 6.31 eV at 7° from a, 5.01 at 7° from the normal to the ab plane and 4.76 along b, with a root mean square of 5.40. On their own k-mesh, these sums have 0.25 states per eV and atom at the Fermi level.", "The resistivity times λ is 11.9 × 10⁻¹⁶ Ω m² at 11° from a, 17.6 at 11° from the normal to the ab plane and 18.1 along b, with a harmonic mean of 15.3."]}, "run_times": {"this_property": ["r²SCAN single point with band energies, 11 runs (13 atoms, 240 k-points): from 13 s (bands at 125 k-points) to 1.7 min (bands at 2,464 k-points) on 16 vCPUs, summing to 7.4 min.", "BoltzTraP2, band interpolation and Boltzmann transport, 4 runs (13 atoms, 5 bands): from 7 s (318 irreducible k-points) to 44 s (2,464 irreducible k-points) on 4 vCPUs (AMD EPYC), summing to 68 s.", "BoltzTraP2, band interpolation and Boltzmann transport (13 atoms, 5 bands, 6,314 irreducible k-points): 98 s on 32 vCPUs (Intel Xeon).", "Together these used 2.9 vCPU-hours."]}}